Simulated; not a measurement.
{"formula": "Sr6Bi2AsN", "space_group": "P2_1/c", "property": "relaxed structure and formation energy", "method": {"name": "r²SCAN+rVV10", "program": "our DFT code"}, "notes": ["A learned potential took the relaxation's first steps, and DFT finished it. No distortion of lower symmetry was looked for, except any that an order of spins or orbitals brings, so the crystal may be unstable against one.", "The values with spin–orbit coupling rest on a further run, with no atom moved. All the others leave it out. In our tests on six compounds, our DFT code and VASP differed by 0.01 eV per atom on average in the coupling's effect on the formation energy.", "The hull is built from a list of measured and predicted phases of these elements, in the same method. Most of those were relaxed by a learned potential and then loosely by DFT, which in a few left the potential's cell as it was.", "Without spin–orbit coupling, which lowers free atoms of Tl, Pb, Bi and Po, the cohesive energy is too high.", "A label such as Sr1 counts that element's sites, in the structure's order.", "Our list of phases has no other structure of this formula, so none was compared.", "Without spin–orbit coupling, the gap in r²SCAN+rVV10 of a compound of Pb, Bi or Po can be far wider than the real one, as it is in PbTe and Bi₂Te₃.", "With spin–orbit coupling a gap in r²SCAN+rVV10 is usually too narrow, so it needn't be nearer the real one than the gap without."], "structure": {"cell": {"a": 7.712, "b": 7.811, "c": 13.413, "beta": 124.97}, "sites": [["Sr", "4e", 0.2005, 0.0156, 0.2664], ["Sr", "4e", 0.2577, 0.691, 0.0351], ["Sr", "4e", 0.3454, 0.2218, 0.0344], ["Bi", "4e", 0.2584, 0.0401, 0.7503], ["As", "2a", 0, 0, 0], ["N", "2d", 0.5, 0, 0.5]], "relaxed_in": "r²SCAN+rVV10", "before_relaxation": {"source": "a calculated one from the Alexandria database", "space_group": "P2_1/c", "cell": {"a": 7.796, "b": 7.899, "c": 13.56, "beta": 124.97}, "sites": [["Sr", "4e", 0.2009, 0.016, 0.2663], ["Sr", "4e", 0.2571, 0.691, 0.0348], ["Sr", "4e", 0.3451, 0.2215, 0.0342], ["Bi", "4e", 0.2586, 0.0403, 0.7502], ["As", "2a", 0, 0, 0], ["N", "2d", 0.5, 0, 0.5]]}}, "values": {"formation_energy_eV_per_atom": -1.124, "energy_above_hull_meV_per_atom": 50, "cohesive_energy_eV_per_atom": 3.59, "band_gap_eV": 0.91, "gap_is_direct": true, "least_direct_gap_eV": 0.91, "density_g_per_cm3": 5.18, "volume_Å3_per_atom": 33.1, "magnetic_order": "none", "formation_energy_with_spin_orbit_eV_per_atom": -1.111, "band_gap_with_spin_orbit_eV": 0.7, "least_direct_gap_with_spin_orbit_eV": 0.7, "dimensions_of_bonding": 3, "is_polar": false, "nearest_neighbours_Å": {"Sr–N": 2.62, "Sr–As": 2.97, "Sr–Bi": 3.4}, "neighbours": {"Sr1": "1 N at 2.62 Å, 1 As at 2.97 Å (N–Sr–As 158°) and 2 Bi at 3.44 and 3.52 Å [SrNAsBi₂, with angles of 88 to 158°]", "Sr2": "1 N at 2.64 Å, 1 As at 2.99 Å (N–Sr–As 155°), 3 Bi (1 at 3.40, 1 at 3.78 and 1 at 3.80 Å) and 4 Sr (1 at 3.70, 1 at 3.73 and 2 at 3.74 Å)", "Sr3": "1 N at 2.64 Å, 1 As at 2.98 Å (N–Sr–As 154°), 3 Bi (1 at 3.43, 1 at 3.75 and 1 at 3.81 Å) and 4 Sr (1 at 3.71, 2 at 3.73 and 1 at 3.74 Å)", "Bi": "8 Sr at 3.40 to 3.81 Å [2 more Sr at 4.33 to 4.38 Å]", "As": "6 Sr (2 at 2.97, 2 at 2.98 and 2 at 2.99 Å) [AsSr₆ octahedron]", "N": "6 Sr (2 at 2.62 and 4 at 2.64 Å) [NSr₆ octahedron]"}, "lowest_mixture_of_other_formulas": [{"formula": "Sr3BiAs", "space_group": "Pmmn", "share_of_atoms": 0.5, "formation_energy_eV_per_atom": -1.238, "structure_is_by_analogy": true}, {"formula": "Sr3BiN", "space_group": "Pm-3m", "share_of_atoms": 0.5, "formation_energy_eV_per_atom": -1.11, "structure_is_from": "the Materials Project"}], "energy_above_that_mixture_meV_per_atom": 50}, "notes_on_the_results": {"notes": ["The formation energy is relative to fcc Sr (ferromagnetic in r²SCAN+rVV10, unlike the real metal; the moments lower that metal by about 8 meV per Sr atom), rhombohedral Bi, grey As and N₂ molecules.", "No moments survive from a start with parallel spins.", "The band gap is direct, at Γ.", "Spin–orbit coupling changes the gap by at most a third, and on average narrows the direct gaps by under a third of the least one, so the bands are taken not to be inverted by it."], "on_the_method": {"known_error": "On compounds with a large volume per atom in our tests, it missed measured formation enthalpies by 0.06 eV per atom and volumes by 1.7% on average. Its competing phases and elements may have used any of our builds. Put on one zero, their energies agreed within 0.13 meV per atom in nine of ten, but about one magnetic run in fifty ended in another state."}}, "run_times": {"relaxation_and_ground_state": ["The learned potential PET-MAD, first guess at the structure, which DFT may not use (20 atoms): 18 s on 4 vCPUs (AMD EPYC).", "Our DFT code, r²SCAN+rVV10 single point, 2 runs (20 atoms): 12 s (18 k-points, spin-polarised) and 15 s (75 k-points) on 16 vCPUs (AMD EPYC).", "Our DFT code, r²SCAN+rVV10 single point (20 atoms, 24 k-points): 25 s on 4 vCPUs (AMD EPYC).", "Our DFT code, r²SCAN+rVV10 relaxation (20 atoms, 36 k-points, 5 steps): 17 s on 16 vCPUs (AMD EPYC).", "Our DFT code, r²SCAN+rVV10 single point with band energies, 2 runs (20 atoms, 36 k-points): 10 s (bands at 5 k-points) and 31 s (bands at 96 k-points) on 16 vCPUs (AMD EPYC).", "Our DFT code, r²SCAN+rVV10+SOC single point with band energies, 2 runs (20 atoms, 24 k-points): 30 s (bands at 12 k-points) and 33 s (with a search for the band edges over many further k-points) on 16 vCPUs (AMD EPYC).", "Together these used 42 vCPU-minutes."]}}